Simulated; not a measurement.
{"series": "adsorption of a growth species, as the crystal changes (reaction: GaCH₃(g) → GaCH₃*; face: (001)-2×4 with mixed dimers; cover: none)", "what_changes": "the crystal", "about": "These values are gathered from the members' own records, and the series may have further members that aren't given here. A pair of members is compared in the methods that have both. The methods disagree on it if two put it in opposite orders, each by more than any stated margin, and it's otherwise too close to tell if one is within that margin. Signs are counted likewise. A percentage is null where the mean size is within the margin. Agreement between methods doesn't show that they're right.", "quantities": [{"quantity": "the adsorption energy, in eV", "methods_and_checks": ["Plane-wave PAW DFT on slabs in the DFT code, with no zero-point terms. A learned potential proposed the structures, r²SCAN+rVV10 converged them, and any other method is a single point on those. This sort of step hasn't been checked against measurements. Where 17 of our saddles' energies from the gas were set against experiments, mostly for small molecules on silicon and metals, r²SCAN+rVV10 was off by 0.38 eV on average (70% of their mean size), and too low in 16. On the same structures the error was 0.30 eV (55%) in rev-vdW-DF2, 0.28 eV (51%) in RPBE. RPBE has no dispersion term, so can put a state that dispersion binds, as it does a large adsorbed molecule, far too high. The methods' agreement is therefore also counted without it."], "members": [{"member": "GaP", "note": "Its own record lists a doubt. It opens a bond of the surface's as it binds.", "r²SCAN+rVV10": -2.13, "HSE06-D3(BJ)": -2.11, "rev-vdW-DF2": -1.63, "RPBE": -1.17, "ωB97M-V": -1.89}, {"member": "InP", "note": "Its own record lists a doubt. It opens a bond of the surface's as it binds.", "r²SCAN+rVV10": -1.92, "HSE06-D3(BJ)": -1.92, "rev-vdW-DF2": -1.48, "RPBE": -1.14, "ωB97M-V": -1.72}], "agreement": {"margin": 0.03, "all methods but RPBE": {"on_each_member's_sign": {"agree": 2, "disagree": 0}, "on_each_pair's_order": {"agree": 1, "disagree": 0}}, "all methods": {"on_each_member's_sign": {"agree": 2, "disagree": 0}, "on_each_pair's_order": {"agree": 0, "disagree": 0, "too_close_to_tell": 1}}, "HSE06-D3(BJ) against r²SCAN+rVV10": {"on_each_member's_sign": {"agree": 2, "disagree": 0}, "on_each_pair's_order": {"agree": 1, "disagree": 0}, "mean_difference": 0.01, "mean_absolute_difference_as_percent_of_the_mean_size": 0.5, "mean_absolute_difference_in_changes_between_members_as_percent_of_their_mean_size": 9.5}, "rev-vdW-DF2 against r²SCAN+rVV10": {"on_each_member's_sign": {"agree": 2, "disagree": 0}, "on_each_pair's_order": {"agree": 1, "disagree": 0}, "mean_difference": 0.47, "mean_absolute_difference_as_percent_of_the_mean_size": 23.2, "mean_absolute_difference_in_changes_between_members_as_percent_of_their_mean_size": 28.6}, "ωB97M-V against r²SCAN+rVV10": {"on_each_member's_sign": {"agree": 2, "disagree": 0}, "on_each_pair's_order": {"agree": 1, "disagree": 0}, "mean_difference": 0.22, "mean_absolute_difference_as_percent_of_the_mean_size": 10.9, "mean_absolute_difference_in_changes_between_members_as_percent_of_their_mean_size": 19.0}, "RPBE against r²SCAN+rVV10": {"on_each_member's_sign": {"agree": 2, "disagree": 0}, "on_each_pair's_order": {"agree": 0, "disagree": 0, "too_close_to_tell": 1}, "mean_difference": 0.87, "mean_absolute_difference_as_percent_of_the_mean_size": 43.0, "mean_absolute_difference_in_changes_between_members_as_percent_of_their_mean_size": 85.7}}}]}